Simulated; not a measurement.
{"formula": "Na2HoYSe4", "space_group": "P2/m", "property": "band gap", "method": {"name": "HSE06, without phonons or spin–orbit coupling", "program": "our DFT code", "known_error": "In our tests on six semiconductors with 4f electrons in the core, HSE06's gap was narrower than the measured one, mostly an edge of absorption, by 0.35 eV on average and by up to 0.6."}, "notes": ["Real 4f levels can lie within the gap, and absorb light below it.", "Coordinates of k are in the reciprocal axes of the conventional cell.", "The remaining notes are on the crystal's structure and ground state.", "Ho is calculated as trivalent, with its 4f electrons held in the core, so their moment and levels are left out. Its PAW file is pslibrary's, regenerated with an added f projector that was set by agreement with VASP."], "values": {"band_gap_eV": 2.65, "gap_type": "direct", "valence_top_at": "Γ", "conduction_bottom_at": "Γ", "least_direct_gap_eV": 2.65}, "structure": {"cell": {"a": 7.099, "b": 4.099, "c": 7.261, "beta": 109.02}, "sites": [["Na", "1a", 0, 0, 0], ["Na", "1e", 0.5, 0.5, 0], ["Ho", "1f", 0, 0.5, 0.5], ["Y", "1g", 0.5, 0, 0.5], ["Se", "2m", 0.2425, 0, 0.732], ["Se", "2n", 0.2542, 0.5, 0.2672]], "relaxed_in": "r²SCAN+rVV10", "starting_structure": "a calculated one from the Alexandria database"}, "ground_state": {"method": "r²SCAN+rVV10", "program": "our DFT code", "energy_above_hull_meV_per_atom": 0, "band_gap_eV": 2.2, "magnetic_order_without_4f_moments": "none"}, "notes_on_the_results": {"notes": ["The conduction bands are as low at the zone-boundary point k = (0.5, 0.5, −0.5), to within 0.01 eV."]}, "run_times": {"this_property": ["Our DFT code, HSE06 single point with band energies (8 atoms, 54 k-points, bands at 3 k-points): 58 s on 16 vCPUs (Intel Xeon)."]}}